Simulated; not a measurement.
{"formula": "Ba2NiO4", "space_group": "I4/mmm", "property": "phonon spectrum", "method": {"name": "harmonic phonons by finite displacements in r²SCAN+U", "program": "The DFT code for the forces and phonopy 4.13 for the interpolation, with our own scripts for the force constants and sums", "known_error": "In our tests on crystals that r²SCAN makes magnetic metals, the highest optical frequency at Γ, without any longitudinal shift, was typically 4% from the measured one and at worst 19% (12 crystals), but it gave a stable ferromagnet (hcp Co) a large imaginary mode in two programs."}, "notes": ["The force constants are from frozen waves at 4 distinct wavevectors, on a superlattice that is at least 7 Å across.", "The electrons are smeared by 0.15 eV, which weakens any anomaly that comes from the Fermi surface.", "On a superlattice under 10 Å across the displacements may be off by 5% or more, since it has few of the long waves on which they rest.", "The sums over the modes are given whether or not the crystal survives to each temperature, and leave out anharmonicity, thermal expansion, the electrons' part and the spins' part.", "The forces are those of its calculated ferrimagnetic order at 0 K.", "The k-points can move a metal's low modes far: in our tests a denser mesh raised one by half in one metal, and made a large imaginary one real in another.", "The spectrum is that of this magnetic state, and weak moments that the real metal lacks could hide an instability.", "An instability that the Fermi surface causes between the calculated wavevectors could be missed, as could a weak one to a uniform strain.", "The Debye temperature is that of a Debye spectrum with the same mean frequency, and can lie far from the usual one, which rests on the sound waves.", "The dispersion's lines are in the reciprocal axes of the conventional cell, and run from Γ up to the wave that doubles the primitive cell. A point with * is interpolated, which is least sure for the lowest branches, and can make a real mode imaginary. On a superlattice under 10 Å across, a low mode with * can be off by half or more, as one was in our test of HfVGe.", "Wavevectors q are in the reciprocal axes of the conventional cell.", "The remaining notes are on the crystal's structure and ground state.", "r²SCAN+U can choose the wrong magnetic order, or give one to a crystal that really has none."], "caution": "Some of these results are doubtful; see the notes after them.", "structure": {"cell": {"a": 3.988, "c": 13.015}, "sites": [["Ba", "4e", 0, 0, 0.3586], ["Ni", "2a", 0, 0, 0], ["O", "4c", 0, 0.5, 0], ["O", "4e", 0, 0, 0.1478]], "relaxed_in": "r²SCAN+U (U = 2.4 eV on Ni)", "starting_structure": "a calculated one from the Alexandria database"}, "values": {"has_imaginary_modes": false, "highest_frequency_cm-1": 479, "optical_frequencies_at_gamma_cm-1": [97, 97, 156, 164, 164, 171, 244, 244, 261, 273, 273, 307, 307, 322, 398, 398, 421, 435], "frequencies_at_zone_boundary_cm-1": {"q = (0, 0, 1)": [45, 45, 81, 81, 92, 130, 163, 163, 187, 243, 243, 263, 282, 282, 306, 306, 314, 371, 395, 395, 479], "q = (1/2, 0, 1/2)": [88, 94, 94, 108, 127, 129, 169, 172, 210, 239, 274, 284, 289, 290, 327, 344, 359, 370, 383, 410, 452], "q = (1/2, 1/2, 0)": [104, 111, 112, 128, 130, 130, 188, 200, 213, 222, 236, 239, 302, 303, 317, 320, 356, 356, 376, 404, 446]}, "dispersion_cm-1": {"(ζ, 0, 0)": {"ζ = 0": [0, 0, 0, 97, 97, 156, 164, 164, 171, 244, 244, 261, 273, 273, 307, 307, 322, 398, 398, 421, 435], "ζ = 1/4*": [57, 61, 92, 97, 108, 142, 168, 170, 202, 214, 259, 279, 281, 288, 316, 325, 350, 377, 391, 419, 439], "ζ = 1/2*": [88, 92, 94, 115, 117, 136, 168, 172, 210, 238, 274, 284, 288, 289, 327, 343, 351, 383, 383, 406, 452], "ζ = 3/4*": [74, 74, 87, 90, 118, 134, 166, 181, 198, 213, 259, 285, 287, 290, 317, 323, 347, 376, 385, 389, 468], "ζ = 1": [45, 45, 81, 81, 92, 130, 163, 163, 187, 243, 243, 263, 282, 282, 306, 306, 314, 371, 395, 395, 479]}, "(ζ, ζ, 0)": {"ζ = 0": [0, 0, 0, 97, 97, 156, 164, 164, 171, 244, 244, 261, 273, 273, 307, 307, 322, 398, 398, 421, 435], "ζ = 1/8*": [40, 46, 71, 98, 104, 145, 171, 176, 179, 224, 242, 268, 285, 294, 313, 315, 330, 390, 391, 421, 437], "ζ = 1/4*": [78, 79, 102, 111, 117, 137, 171, 205, 206, 217, 233, 250, 307, 320, 321, 331, 337, 372, 378, 416, 441], "ζ = 3/8*": [98, 104, 109, 123, 125, 136, 178, 215, 215, 227, 231, 233, 307, 312, 322, 329, 352, 358, 371, 408, 444], "ζ = 1/2": [104, 111, 112, 128, 130, 130, 188, 200, 213, 222, 236, 239, 302, 303, 317, 320, 356, 356, 376, 404, 446]}, "(0, 0, ζ)": {"ζ = 0": [0, 0, 0, 97, 97, 156, 164, 164, 171, 244, 244, 261, 273, 273, 307, 307, 322, 398, 398, 421, 435], "ζ = 1/4*": [15, 15, 32, 95, 95, 153, 163, 163, 174, 243, 243, 261, 274, 274, 307, 307, 320, 398, 398, 409, 448], "ζ = 1/2*": [29, 29, 60, 90, 90, 145, 163, 163, 180, 243, 243, 262, 278, 278, 306, 306, 315, 392, 397, 397, 464], "ζ = 3/4*": [40, 40, 82, 85, 85, 135, 163, 163, 185, 243, 243, 263, 281, 281, 306, 306, 313, 378, 396, 396, 475], "ζ = 1": [45, 45, 81, 81, 92, 130, 163, 163, 187, 243, 243, 263, 282, 282, 306, 306, 314, 371, 395, 395, 479]}}, "density_of_states": {"bin_width_cm-1": 25, "percent_of_modes": [0, 1, 2, 9, 10, 6, 4, 5, 8, 7, 4, 5, 12, 6, 6, 8, 3, 2, 2, 0]}, "mean_frequency_cm-1": 244, "mean_frequency_by_element_cm-1": {"Ba": 113, "Ni": 243, "O": 310}, "debye_temperature_of_the_mean_frequency_K": 468, "widest_gap_cm-1": 14, "branch_groups": [{"branches": 6, "range_cm-1": [0, 156], "kinetic_energy_percent": {"Ba": 92}}, {"branches": 14, "range_cm-1": [163, 421], "kinetic_energy_percent": {"O": 78, "Ni": 18}}, {"branches": 1, "range_cm-1": [435, 479], "kinetic_energy_percent": {"O": 74, "Ni": 25}}], "zero_point_energy_meV_per_atom": 45.4, "vibrational_free_energy_meV_per_atom": {"50 K": 45, "100 K": 43, "200 K": 30, "298 K": 8, "600 K": -101, "1000 K": -303}, "vibrational_entropy_J_per_K_mol_atoms": {"50 K": 1.9, "100 K": 7.1, "200 K": 17.6, "298 K": 25.8, "600 K": 42.0, "1000 K": 54.5}, "isochoric_heat_capacity_J_per_K_mol_atoms": {"50 K": 4.3, "100 K": 11.1, "200 K": 19.0, "298 K": 21.9, "600 K": 24.1, "1000 K": 24.6}, "isochoric_specific_heat_at_298_K_J_per_g_K": 0.385, "mean_on_site_force_constant_N_per_m": {"Ba": 114, "Ni": 233, "O": 97}, "rms_displacement_along_one_axis_at_298_K_Å": {"Ba": 0.077, "Ni": 0.066, "O": 0.09}, "rms_displacement_along_one_axis_at_0_K_Å": {"Ba": 0.035, "Ni": 0.038, "O": 0.061}, "rms_displacement_by_axis_at_298_K_Å": {"Ba": {"c": 0.074, "perpendicular to c": 0.078}, "Ni": {"c": 0.071, "perpendicular to c": 0.064}, "O": {"c": 0.093, "perpendicular to c": 0.089}}}, "ground_state": {"method": "r²SCAN+U", "program": "dft", "energy_above_hull_meV_per_atom": 64, "magnetic_order": "ferrimagnetic"}, "notes_on_the_results": {"notes": ["The zone's boundary is listed only where a wave doubles the cell. The softest mode there has 66% of its kinetic energy on Ba, 17% on O and 16% on Ni, and moves the atoms mostly perpendicular to c.", "It's calculated as a metal, without LO–TO splitting, so if the real crystal has a gap, the top of each band of modes may be too low.", "The remaining notes are on the crystal's structure and ground state.", "The crystal comes out as a metal with its U, which suits insulators: a U favours moments, and an order of charges or orbitals that would open a gap can be missed."]}, "run_times": {"this_property": ["r²SCAN+U single point (7 atoms, 1,024 k-points, spin-polarised): 33 s on 4 vCPUs (AMD EPYC).", "r²SCAN+U single point, 24 runs (spin-polarised): from 34 s (7 atoms, 1,024 k-points) to 1.7 min (14 atoms, 512 k-points) on 16 vCPUs (AMD EPYC), summing to 28 min.", "phonopy, phonon spectrum and thermal properties from given force constants (7 atoms): 1 s on 4 vCPUs (Intel Xeon).", "phonopy, phonon density of states from given force constants (7 atoms): 1 s on 4 vCPUs (Intel Xeon).", "phonopy, phonon dispersion from given force constants (7 atoms): 1 s on 4 vCPUs (Intel Xeon).", "Together these used 7.6 vCPU-hours."]}}